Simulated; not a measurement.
{"material": "amorphous Al₂Mg₂O₅ on Ge", "family": "amorphous insulators on silicon, germanium and other cubic channels", "design": {"channel": "Ge", "host": "Mg", "guest": "Al", "share": 0.5, "nitrogen": 0}, "what": "one periodic stack of amorphous Al₂Mg₂O₅ and Ge(001), with two interfaces", "formula": "Al34Mg34Ge88O101", "method": "A stack is periodic, with two abrupt interfaces on Ge(001), and has no native oxide, interlayer, hydrogen or fixed charge. The insulator has just enough extra anions to take the electrons of the faces' cut bonds. The insulator was melted and quenched between the faces by the learned potential PET-MAD, with every mass set to 25 u, under restraints that keep the channel whole, its back bonds free of anions, the anions apart and the film unpolarised. Then r²SCAN relaxed it for up to about eight steps at one k-point, with the channel's inner planes held, and lined up the two sides by the potentials at their atoms. The insulator's edges are medians over 6 cells of the glass alone, which PET-MAD quenched and r²SCAN relaxed. They are from PBE0 with 1/ε∞ of exact exchange, in one snapshot of PET-MAD's zero-point and 300 K vibrations. The channel's edges are HSE06's at r²SCAN's lattice, with the valence edge raised as spin–orbit coupling raises r²SCAN's. The code is our DFT code, but for the channel's lattice and spin–orbit shift and the glass's ε∞, which are VASP's.", "check_against_measurements": {"summary": "This method failed its check, against internal photoemission from one group on 12 channels and photoemission from seven groups on silicon. Between channels, a change in the insulator's conduction edge over the channel's valence edge was 0.68 eV off (root mean square), where 0.5 was allowed and predicting no change gives 0.70. A change of insulator was 0.69 eV off for electrons, against 0.64, and 0.87 for holes, against 0.92. Without silica, both were about twice as far off as predicting no change. Against internal photoemission, the conduction edges of insulators other than silica lay 0.5 eV too low on silicon, on average, and 0.5 eV too high on germanium. Barriers for holes were 0.7 eV too high on average, and Al₂O₃'s and HfO₂'s on silicon 0.9 to 2.3 eV too high. Nine of the alloy channels weren't compared, SiGe among them. The channel's gap, which the barrier for electrons subtracts, is unchecked, as are the density, the permittivity and the bonds.", "properties": {}}, "caveats": ["The potential feels no long-range field, and it sets where the ions near the interface end up, and so the interface's dipole. Melting eight pairs again in r²SCAN moved their mean barriers by up to 0.7 eV, and the standard errors leave that out.", "A stack has a gap if r²SCAN gives it over 0.3 eV at its one k-point. The others are averaged in, and the mean is unsound if they are the majority.", "By our own rule, a cell is partly crystallised if its cations' strongest Bragg peak is over half a perfect crystal's. Glassy ones have 0.15 to 0.4 of it, and some lie between.", "The hybrid's gaps of these glasses can miss those of real films by about 2 eV either way. Silica's is 9.9 eV against a measured 8.9 (Afanas'ev and Stesmans, 2000)."], "against_photoemission": "This very pair wasn't compared. In the check's Al₂O₃ on Ge, the insulator's conduction edge over the channel's valence edge is 0.58 eV above one group's measured value, and the barrier for holes is 0.48 eV above what follows from that group's gap of the insulator. This design may miss by another amount.", "this_stack": {"electron_barrier_ev": 3.255, "hole_barrier_ev": 2.717, "r2scan_gap_at_one_k_point_ev": 0.552}, "mean_of_all_stacks": {"electron_barrier_ev": 2.517, "hole_barrier_ev": 3.456, "percent_with_a_gap": 90.0}, "partly_crystallised": false, "strongest_bragg_peak_of_the_cations": 0.182, "mean_atom_of_the_channel_faces": {"bonds_to_insulator_anions": 2.0, "bonds_to_insulator_cations": 0.25, "bonds_along_the_face": 0.0, "share_with_under_four_bonds": 0.062}, "largest_force_left_ev_angstrom": 0.554, "quench_ps": 13.8, "structure_from_learned_potential": {"lattice_angstrom": [[11.361, 0.0, 0.0], [0.0, 11.361, 0.0], [0.0, 0.0, 32.143]], "sites_fractional": [["Ge", 0.9746, 0.9945, 0.4566], ["Ge", 0.2792, 0.2703, 0.4554], ["Ge", 0.0172, 0.4842, 0.4459], ["Ge", 0.2794, 0.7586, 0.4413], ["Ge", 0.5014, 0.0002, 0.4322], ["Ge", 0.7966, 0.2878, 0.4404], ["Ge", 0.4891, 0.4941, 0.4392], ["Ge", 0.7673, 0.7739, 0.4488], ["Ge", 0.1471, 0.3689, 0.3994], ["Ge", 0.3704, 0.1432, 0.3983], ["Ge", 0.123, 0.8828, 0.4072], ["Ge", 0.3798, 0.6262, 0.393], ["Ge", 0.6369, 0.382, 0.3991], ["Ge", 0.8923, 0.1336, 0.3993], ["Ge", 0.6433, 0.8754, 0.3961], ["Ge", 0.8876, 0.6282, 0.4054], ["Ge", 0.0131, 0.2561, 0.354], ["Ge", 0.2483, 0.0037, 0.357], ["Ge", 0.0035, 0.7559, 0.3579], ["Ge", 0.2509, 0.5014, 0.3526], ["Ge", 0.5071, 0.2557, 0.3546], ["Ge", 0.7607, 0.009, 0.3543], ["Ge", 0.5081, 0.7556, 0.353], ["Ge", 0.7586, 0.5105, 0.3561], ["Ge", 0.125, 0.125, 0.3093], ["Ge", 0.375, 0.375, 0.3093], ["Ge", 0.125, 0.625, 0.3093], ["Ge", 0.375, 0.875, 0.3093], ["Ge", 0.625, 0.125, 0.3093], ["Ge", 0.875, 0.375, 0.3093], ["Ge", 0.625, 0.625, 0.3093], ["Ge", 0.875, 0.875, 0.3093], ["Ge", 0.0, 0.0, 0.2651], ["Ge", 0.25, 0.25, 0.2651], ["Ge", 0.0, 0.5, 0.2651], ["Ge", 0.25, 0.75, 0.2651], ["Ge", 0.5, 0.0, 0.2651], ["Ge", 0.75, 0.25, 0.2651], ["Ge", 0.5, 0.5, 0.2651], ["Ge", 0.75, 0.75, 0.2651], ["Ge", 0.125, 0.375, 0.2209], ["Ge", 0.375, 0.125, 0.2209], ["Ge", 0.125, 0.875, 0.2209], ["Ge", 0.375, 0.625, 0.2209], ["Ge", 0.625, 0.375, 0.2209], ["Ge", 0.875, 0.125, 0.2209], ["Ge", 0.625, 0.875, 0.2209], ["Ge", 0.875, 0.625, 0.2209], ["Ge", 0.0, 0.25, 0.1767], ["Ge", 0.25, 0.0, 0.1767], ["Ge", 0.0, 0.75, 0.1767], ["Ge", 0.25, 0.5, 0.1767], ["Ge", 0.5, 0.25, 0.1767], ["Ge", 0.75, 0.0, 0.1767], ["Ge", 0.5, 0.75, 0.1767], ["Ge", 0.75, 0.5, 0.1767], ["Ge", 0.125, 0.125, 0.1325], ["Ge", 0.375, 0.375, 0.1325], ["Ge", 0.125, 0.625, 0.1325], ["Ge", 0.375, 0.875, 0.1325], ["Ge", 0.625, 0.125, 0.1325], ["Ge", 0.875, 0.375, 0.1325], ["Ge", 0.625, 0.625, 0.1325], ["Ge", 0.875, 0.875, 0.1325], ["Ge", 0.0018, 0.9991, 0.0848], ["Ge", 0.2466, 0.2504, 0.0904], ["Ge", 0.9967, 0.5077, 0.0908], ["Ge", 0.2498, 0.7482, 0.0864], ["Ge", 0.4963, 0.0025, 0.0865], ["Ge", 0.7488, 0.2454, 0.0855], ["Ge", 0.5043, 0.5, 0.0857], ["Ge", 0.7464, 0.7499, 0.089], ["Ge", 0.1249, 0.384, 0.0512], ["Ge", 0.3582, 0.1239, 0.0441], ["Ge", 0.1245, 0.8668, 0.0394], ["Ge", 0.3835, 0.6327, 0.0408], ["Ge", 0.6174, 0.3637, 0.0397], ["Ge", 0.8778, 0.1248, 0.0387], ["Ge", 0.6209, 0.8686, 0.0438], ["Ge", 0.8676, 0.6224, 0.0463], ["Ge", 0.9953, 0.2832, 0.0038], ["Ge", 0.2587, 0.9845, 0.9955], ["Ge", 0.9697, 0.7569, 0.9985], ["Ge", 0.2702, 0.4812, 0.0064], ["Ge", 0.4593, 0.258, 0.9968], ["Ge", 0.7574, 0.9748, 0.9995], ["Ge", 0.4831, 0.776, 0.9917], ["Ge", 0.7696, 0.4757, 0.0024], ["Al", 0.7155, 0.2076, 0.532], ["Al", 0.7447, 0.8202, 0.8467], ["Mg", 0.5659, 0.4867, 0.6625], ["O", 0.1672, 0.0262, 0.8602], ["O", 0.3987, 0.1529, 0.8405], ["Mg", 0.8472, 0.6223, 0.9217], ["Al", 0.1414, 0.0165, 0.5345], ["Mg", 0.5116, 0.6953, 0.7138], ["O", 0.6768, 0.7658, 0.4933], ["O", 0.0356, 0.9589, 0.6943], ["O", 0.7233, 0.5438, 0.9566], ["O", 0.0079, 0.757, 0.6262], ["O", 0.1236, 0.6352, 0.5647], ["Al", 0.7631, 0.7304, 0.5405], ["Al", 0.3586, 0.454, 0.7084], ["O", 0.0778, 0.9161, 0.7864], ["Al", 0.4059, 0.919, 0.7407], ["Al", 0.5154, 0.1109, 0.6317], ["Mg", 0.1938, 0.3663, 0.9272], ["Al", 0.1077, 0.8821, 0.7344], ["Al", 0.5105, 0.5117, 0.8412], ["O", 0.3932, 0.7548, 0.7562], ["O", 0.0931, 0.5139, 0.491], ["Mg", 0.3562, 0.7957, 0.8942], ["O", 0.2267, 0.9983, 0.4901], ["O", 0.6274, 0.7194, 0.5687], ["Al", 0.8603, 0.9995, 0.5549], ["O", 0.4235, 0.8728, 0.5371], ["O", 0.7237, 0.5096, 0.7603], ["O", 0.1892, 0.1774, 0.7923], ["Mg", 0.902, 0.1295, 0.8682], ["O", 0.2902, 0.7031, 0.4913], ["O", 0.7745, 0.2574, 0.582], ["Mg", 0.8612, 0.6923, 0.6457], ["Al", 0.5986, 0.42, 0.7561], ["O", 0.2656, 0.2282, 0.8973], ["Mg", 0.9995, 0.7642, 0.5591], ["O", 0.2127, 0.1326, 0.5608], ["O", 0.7918, 0.9646, 0.8529], ["Mg", 0.124, 0.8848, 0.6263], ["O", 0.9705, 0.5644, 0.7599], ["O", 0.1586, 0.0451, 0.6365], ["O", 0.9687, 0.0155, 0.9105], ["O", 0.6857, 0.9941, 0.9508], ["Mg", 0.8218, 0.9285, 0.9162], ["Mg", 0.1124, 0.9136, 0.9043], ["Al", 0.6772, 0.8919, 0.7168], ["O", 0.9926, 0.6758, 0.9501], ["O", 0.3678, 0.1262, 0.6504], ["Al", 0.1269, 0.6232, 0.9253], ["O", 0.5227, 0.8807, 0.7015], ["Mg", 0.8847, 0.9816, 0.6627], ["O", 0.1035, 0.2604, 0.9665], ["O", 0.1372, 0.1828, 0.71], ["O", 0.5705, 0.3881, 0.8099], ["Mg", 0.29, 0.7842, 0.5684], ["O", 0.5978, 0.125, 0.6769], ["Al", 0.6409, 0.2638, 0.8351], ["Al", 0.6347, 0.3438, 0.5917], ["Mg", 0.2532, 0.5429, 0.8429], ["O", 0.1397, 0.6224, 0.8072], ["Al", 0.0818, 0.4782, 0.7844], ["O", 0.6113, 0.3019, 0.8868], ["O", 0.8585, 0.8941, 0.4639], ["O", 0.0513, 0.3842, 0.5657], ["Mg", 0.2428, 0.5617, 0.528], ["O", 0.4811, 0.1832, 0.9499], ["Mg", 0.4932, 0.7141, 0.516], ["O", 0.3917, 0.9669, 0.8973], ["O", 0.5067, 0.512, 0.724], ["Al", 0.1329, 0.6561, 0.6194], ["O", 0.0947, 0.7341, 0.7315], ["Al", 0.8466, 0.4586, 0.6375], ["O", 0.8838, 0.3795, 0.9837], ["Al", 0.1033, 0.0568, 0.8088], ["O", 0.6166, 0.2851, 0.7307], ["Mg", 0.4437, 0.2875, 0.8974], ["Mg", 0.9769, 0.5284, 0.5458], ["O", 0.5178, 0.2447, 0.6037], ["O", 0.401, 0.3769, 0.4607], ["O", 0.5047, 0.7527, 0.9364], ["O", 0.406, 0.4336, 0.6581], ["O", 0.7606, 0.7599, 0.9004], ["Mg", 0.241, 0.675, 0.7589], ["Al", 0.7042, 0.6504, 0.78], ["O", 0.7942, 0.2413, 0.8332], ["O", 0.2174, 0.3002, 0.6164], ["O", 0.4024, 0.9137, 0.9832], ["O", 0.4322, 0.075, 0.749], ["Mg", 0.2855, 0.2852, 0.8308], ["Al", 0.9837, 0.4069, 0.8724], ["O", 0.9873, 0.0298, 0.5136], ["O", 0.7211, 0.0543, 0.5414], ["O", 0.8964, 0.392, 0.4621], ["Al", 0.9089, 0.2677, 0.7971], ["O", 0.9828, 0.3916, 0.8174], ["O", 0.843, 0.8505, 0.5628], ["Mg", 0.3834, 0.373, 0.6047], ["O", 0.4552, 0.9154, 0.7996], ["Mg", 0.5898, 0.8438, 0.6408], ["Mg", 0.5101, 0.0139, 0.938], ["Al", 0.7121, 0.169, 0.7109], ["Mg", 0.9992, 0.7129, 0.7865], ["O", 0.5496, 0.9785, 0.6068], ["O", 0.1999, 0.529, 0.9609], ["O", 0.3976, 0.6474, 0.5632], ["O", 0.958, 0.1193, 0.8082], ["O", 0.3577, 0.372, 0.978], ["O", 0.2467, 0.5491, 0.7208], ["O", 0.6667, 0.7547, 0.7427], ["Al", 0.6072, 0.7067, 0.8973], ["O", 0.073, 0.3803, 0.7366], ["Al", 0.09, 0.3886, 0.618], ["O", 0.252, 0.9413, 0.7206], ["Al", 0.4701, 0.7591, 0.8102], ["Al", 0.8642, 0.2009, 0.6217], ["O", 0.8636, 0.8639, 0.9789], ["O", 0.5424, 0.4751, 0.5882], ["Mg", 0.981, 0.2515, 0.7028], ["O", 0.8393, 0.1532, 0.6745], ["Mg", 0.1905, 0.3016, 0.5471], ["O", 0.3402, 0.314, 0.7314], ["Al", 0.1736, 0.0491, 0.6899], ["O", 0.3854, 0.4299, 0.8621], ["O", 0.862, 0.4835, 0.8896], ["O", 0.5591, 0.6238, 0.8028], ["Mg", 0.7695, 0.06, 0.8], ["Al", 0.3689, 0.9538, 0.4962], ["O", 0.1324, 0.8864, 0.5628], ["O", 0.2434, 0.7608, 0.6269], ["O", 0.1108, 0.5217, 0.6448], ["Mg", 0.4834, 0.4265, 0.5259], ["O", 0.7039, 0.3989, 0.6406], ["O", 0.3973, 0.8735, 0.4476], ["O", 0.0039, 0.2618, 0.8888], ["O", 0.8893, 0.6616, 0.5216], ["Al", 0.2494, 0.149, 0.6152], ["O", 0.5897, 0.7976, 0.8524], ["O", 0.5007, 0.0388, 0.4863], ["Mg", 0.8635, 0.4595, 0.735], ["Mg", 0.4567, 0.199, 0.7087], ["O", 0.1906, 0.7562, 0.91], ["O", 0.1143, 0.4983, 0.8896], ["O", 0.8132, 0.7285, 0.8102], ["O", 0.5984, 0.5595, 0.8838], ["O", 0.1913, 0.0152, 0.9484], ["O", 0.7712, 0.1978, 0.4821], ["O", 0.615, 0.321, 0.5342], ["O", 0.5236, 0.5596, 0.4868], ["O", 0.3217, 0.4096, 0.546], ["O", 0.3771, 0.6824, 0.8474], ["O", 0.9096, 0.0607, 0.6029], ["Al", 0.5222, 0.6277, 0.5949], ["Al", 0.4747, 0.0701, 0.8013], ["Mg", 0.0739, 0.5633, 0.7051], ["O", 0.5492, 0.6665, 0.6486], ["Mg", 0.7034, 0.4354, 0.9047], ["Mg", 0.5738, 0.9642, 0.548], ["O", 0.7336, 0.0248, 0.7399], ["O", 0.6129, 0.127, 0.8118], ["O", 0.9533, 0.3275, 0.6412], ["O", 0.8802, 0.5436, 0.6816], ["Al", 0.3059, 0.081, 0.8771], ["O", 0.8653, 0.5628, 0.5988], ["Al", 0.196, 0.2821, 0.7497], ["O", 0.2169, 0.4087, 0.7996], ["O", 0.7575, 0.8577, 0.6689], ["O", 0.856, 0.2778, 0.7455], ["Mg", 0.0927, 0.1451, 0.9207]]}, "structure_after_r2scan": {"lattice_angstrom": [[11.361, 0.0, 0.0], [0.0, 11.361, 0.0], [0.0, 0.0, 32.143]], "sites_fractional": [["Ge", 0.9632, 0.9848, 0.4551], ["Ge", 0.2732, 0.264, 0.4555], ["Ge", 0.01, 0.4771, 0.4416], ["Ge", 0.272, 0.754, 0.4386], ["Ge", 0.4953, 0.9916, 0.4335], ["Ge", 0.7861, 0.282, 0.4396], ["Ge", 0.479, 0.4933, 0.4393], ["Ge", 0.7983, 0.7278, 0.4644], ["Ge", 0.1449, 0.3593, 0.3968], ["Ge", 0.366, 0.1395, 0.3968], ["Ge", 0.1185, 0.8819, 0.4077], ["Ge", 0.3758, 0.6244, 0.3916], ["Ge", 0.6275, 0.3817, 0.4003], ["Ge", 0.8815, 0.1277, 0.3994], ["Ge", 0.6439, 0.8654, 0.3989], ["Ge", 0.8815, 0.6235, 0.4005], ["Ge", 0.0061, 0.2492, 0.3539], ["Ge", 0.2461, 0.9999, 0.3565], ["Ge", 0.0027, 0.757, 0.3571], ["Ge", 0.2477, 0.4974, 0.3519], ["Ge", 0.504, 0.2529, 0.3546], ["Ge", 0.7536, 0.0015, 0.3547], ["Ge", 0.5071, 0.7548, 0.3531], ["Ge", 0.7512, 0.5029, 0.355], ["Ge", 0.125, 0.125, 0.3093], ["Ge", 0.375, 0.375, 0.3093], ["Ge", 0.125, 0.625, 0.3093], ["Ge", 0.375, 0.875, 0.3093], ["Ge", 0.625, 0.125, 0.3093], ["Ge", 0.875, 0.375, 0.3093], ["Ge", 0.625, 0.625, 0.3093], ["Ge", 0.875, 0.875, 0.3093], ["Ge", 0.0, 0.0, 0.2651], ["Ge", 0.25, 0.25, 0.2651], ["Ge", 0.0, 0.5, 0.2651], ["Ge", 0.25, 0.75, 0.2651], ["Ge", 0.5, 0.0, 0.2651], ["Ge", 0.75, 0.25, 0.2651], ["Ge", 0.5, 0.5, 0.2651], ["Ge", 0.75, 0.75, 0.2651], ["Ge", 0.125, 0.375, 0.2209], ["Ge", 0.375, 0.125, 0.2209], ["Ge", 0.125, 0.875, 0.2209], ["Ge", 0.375, 0.625, 0.2209], ["Ge", 0.625, 0.375, 0.2209], ["Ge", 0.875, 0.125, 0.2209], ["Ge", 0.625, 0.875, 0.2209], ["Ge", 0.875, 0.625, 0.2209], ["Ge", 0.0, 0.25, 0.1767], ["Ge", 0.25, 0.0, 0.1767], ["Ge", 0.0, 0.75, 0.1767], ["Ge", 0.25, 0.5, 0.1767], ["Ge", 0.5, 0.25, 0.1767], ["Ge", 0.75, 0.0, 0.1767], ["Ge", 0.5, 0.75, 0.1767], ["Ge", 0.75, 0.5, 0.1767], ["Ge", 0.125, 0.125, 0.1325], ["Ge", 0.375, 0.375, 0.1325], ["Ge", 0.125, 0.625, 0.1325], ["Ge", 0.375, 0.875, 0.1325], ["Ge", 0.625, 0.125, 0.1325], ["Ge", 0.875, 0.375, 0.1325], ["Ge", 0.625, 0.625, 0.1325], ["Ge", 0.875, 0.875, 0.1325], ["Ge", 0.001, 0.9979, 0.0852], ["Ge", 0.2469, 0.2501, 0.0904], ["Ge", 0.9982, 0.5071, 0.091], ["Ge", 0.2499, 0.7471, 0.0869], ["Ge", 0.4959, 0.0013, 0.0867], ["Ge", 0.7495, 0.2445, 0.0863], ["Ge", 0.5035, 0.5005, 0.0857], ["Ge", 0.7457, 0.7504, 0.0889], ["Ge", 0.1253, 0.3831, 0.0506], ["Ge", 0.358, 0.122, 0.0441], ["Ge", 0.123, 0.8644, 0.04], ["Ge", 0.3783, 0.6293, 0.0398], ["Ge", 0.6177, 0.3617, 0.0409], ["Ge", 0.8763, 0.1234, 0.0389], ["Ge", 0.6206, 0.8696, 0.0429], ["Ge", 0.867, 0.6215, 0.0465], ["Ge", 0.9927, 0.2824, 0.0048], ["Ge", 0.2549, 0.9825, 0.9963], ["Ge", 0.9667, 0.7566, 0.9989], ["Ge", 0.2679, 0.4772, 0.0037], ["Ge", 0.461, 0.2567, 0.9983], ["Ge", 0.7587, 0.9724, 0.9982], ["Ge", 0.4805, 0.7764, 0.992], ["Ge", 0.7671, 0.4744, 0.0036], ["Al", 0.691, 0.1986, 0.5308], ["Al", 0.741, 0.8098, 0.8446], ["Mg", 0.542, 0.4828, 0.6624], ["O", 0.1641, 0.0221, 0.8599], ["O", 0.3981, 0.1513, 0.8408], ["Mg", 0.8417, 0.6208, 0.9231], ["Al", 0.1223, 0.0118, 0.5335], ["Mg", 0.4976, 0.69, 0.7146], ["O", 0.6691, 0.7486, 0.4943], ["O", 0.0146, 0.942, 0.6869], ["O", 0.7181, 0.5408, 0.9578], ["O", 0.9794, 0.7504, 0.6227], ["O", 0.0929, 0.6332, 0.561], ["Al", 0.7392, 0.7123, 0.5454], ["Al", 0.3383, 0.4491, 0.7094], ["O", 0.0783, 0.9257, 0.7806], ["Al", 0.3946, 0.9127, 0.7416], ["Al", 0.4918, 0.1091, 0.6341], ["Mg", 0.1647, 0.3614, 0.92], ["Al", 0.0963, 0.8883, 0.7287], ["Al", 0.5046, 0.5038, 0.8416], ["O", 0.3807, 0.7485, 0.7566], ["O", 0.076, 0.5183, 0.4874], ["Mg", 0.3474, 0.7988, 0.8939], ["O", 0.2058, 0.9913, 0.4884], ["O", 0.5992, 0.712, 0.5688], ["Al", 0.8371, 0.9903, 0.5533], ["O", 0.4004, 0.8731, 0.5374], ["O", 0.7128, 0.5066, 0.7569], ["O", 0.2017, 0.1663, 0.7926], ["Mg", 0.9113, 0.1473, 0.8658], ["O", 0.2831, 0.6978, 0.4885], ["O", 0.7419, 0.2471, 0.5813], ["Mg", 0.8277, 0.7025, 0.6436], ["Al", 0.5865, 0.4185, 0.7559], ["O", 0.2622, 0.2215, 0.8998], ["Mg", 0.9851, 0.7708, 0.5582], ["O", 0.1946, 0.1332, 0.5567], ["O", 0.7901, 0.9534, 0.8487], ["Mg", 0.0917, 0.8814, 0.6317], ["O", 0.9698, 0.5443, 0.7482], ["O", 0.1489, 0.0379, 0.6326], ["O", 0.9619, 0.0251, 0.9082], ["O", 0.6852, 0.9937, 0.9501], ["Mg", 0.8156, 0.9338, 0.9117], ["Mg", 0.1045, 0.9145, 0.9046], ["Al", 0.6631, 0.8878, 0.7163], ["O", 0.9892, 0.6726, 0.9514], ["O", 0.3405, 0.1186, 0.653], ["Al", 0.1229, 0.6239, 0.9255], ["O", 0.5086, 0.8766, 0.7017], ["Mg", 0.8631, 0.9779, 0.6615], ["O", 0.0964, 0.2588, 0.9663], ["O", 0.1355, 0.1608, 0.707], ["O", 0.5644, 0.3823, 0.8095], ["Mg", 0.2745, 0.7948, 0.5736], ["O", 0.5824, 0.127, 0.6769], ["Al", 0.6391, 0.2589, 0.8345], ["Al", 0.6011, 0.3346, 0.5899], ["Mg", 0.2397, 0.5455, 0.8415], ["O", 0.1197, 0.6185, 0.8042], ["Al", 0.0769, 0.4668, 0.7804], ["O", 0.6067, 0.2986, 0.8859], ["O", 0.8562, 0.8735, 0.4588], ["O", 0.0277, 0.3833, 0.5618], ["Mg", 0.2242, 0.5676, 0.5269], ["O", 0.4841, 0.1836, 0.9514], ["Mg", 0.4664, 0.7087, 0.5162], ["O", 0.3873, 0.9684, 0.8983], ["O", 0.4878, 0.5058, 0.7242], ["Al", 0.1045, 0.6532, 0.6155], ["O", 0.0831, 0.7374, 0.7289], ["Al", 0.8129, 0.4653, 0.6281], ["O", 0.8799, 0.377, 0.9847], ["Al", 0.1049, 0.0548, 0.8078], ["O", 0.6039, 0.2847, 0.7303], ["Mg", 0.4369, 0.2872, 0.8991], ["Mg", 0.9588, 0.5256, 0.5395], ["O", 0.4814, 0.2407, 0.605], ["O", 0.3906, 0.3731, 0.4592], ["O", 0.5029, 0.7522, 0.9371], ["O", 0.3782, 0.4393, 0.6578], ["O", 0.756, 0.7564, 0.8993], ["Mg", 0.2245, 0.6747, 0.7585], ["Al", 0.6898, 0.6439, 0.7789], ["O", 0.7938, 0.2411, 0.8298], ["O", 0.1918, 0.2978, 0.614], ["O", 0.3984, 0.9126, 0.9837], ["O", 0.4229, 0.069, 0.7498], ["Mg", 0.2938, 0.2879, 0.8267], ["Al", 0.9747, 0.4179, 0.8693], ["O", 0.9681, 0.0185, 0.5126], ["O", 0.6982, 0.0439, 0.539], ["O", 0.8874, 0.3902, 0.4582], ["Al", 0.9101, 0.273, 0.7912], ["O", 0.9653, 0.4027, 0.8154], ["O", 0.8233, 0.8385, 0.561], ["Mg", 0.3536, 0.3798, 0.604], ["O", 0.4455, 0.9094, 0.8], ["Mg", 0.5634, 0.8415, 0.642], ["Mg", 0.5076, 0.0145, 0.9383], ["Al", 0.7033, 0.1693, 0.7111], ["Mg", 0.9796, 0.6935, 0.7799], ["O", 0.5206, 0.9768, 0.6081], ["O", 0.1982, 0.5207, 0.9575], ["O", 0.3679, 0.6501, 0.5647], ["O", 0.9642, 0.1279, 0.8064], ["O", 0.3673, 0.3741, 0.9799], ["O", 0.2204, 0.5355, 0.7238], ["O", 0.6531, 0.7511, 0.7425], ["Al", 0.6018, 0.7041, 0.8969], ["O", 0.0516, 0.3308, 0.7469], ["Al", 0.0617, 0.3851, 0.6146], ["O", 0.2494, 0.9321, 0.7152], ["Al", 0.459, 0.753, 0.8105], ["Al", 0.8405, 0.1975, 0.6194], ["O", 0.8654, 0.8644, 0.9776], ["O", 0.5107, 0.4694, 0.5852], ["Mg", 0.9709, 0.2198, 0.7048], ["O", 0.8241, 0.1489, 0.672], ["Mg", 0.1674, 0.302, 0.5436], ["O", 0.3269, 0.3071, 0.7315], ["Al", 0.2138, 0.0516, 0.682], ["O", 0.3795, 0.4265, 0.862], ["O", 0.8521, 0.4836, 0.89], ["O", 0.5461, 0.6151, 0.8021], ["Mg", 0.7681, 0.0587, 0.7988], ["Al", 0.349, 0.9505, 0.4951], ["O", 0.1162, 0.885, 0.5633], ["O", 0.2125, 0.7548, 0.6283], ["O", 0.0847, 0.5189, 0.641], ["Mg", 0.4581, 0.4179, 0.5238], ["O", 0.6745, 0.3995, 0.6355], ["O", 0.3861, 0.8714, 0.447], ["O", 0.0156, 0.2773, 0.8883], ["O", 0.8651, 0.6621, 0.511], ["Al", 0.2292, 0.1484, 0.6107], ["O", 0.5853, 0.7892, 0.8506], ["O", 0.4819, 0.0361, 0.4867], ["Mg", 0.8434, 0.4565, 0.7251], ["Mg", 0.4551, 0.1994, 0.7139], ["O", 0.1845, 0.7591, 0.9121], ["O", 0.1018, 0.5092, 0.8875], ["O", 0.8052, 0.7145, 0.8076], ["O", 0.5898, 0.5564, 0.8841], ["O", 0.181, 0.0103, 0.9503], ["O", 0.7631, 0.2005, 0.4837], ["O", 0.5818, 0.3043, 0.5331], ["O", 0.507, 0.5546, 0.4881], ["O", 0.2954, 0.4117, 0.5436], ["O", 0.363, 0.6848, 0.8476], ["O", 0.8862, 0.0569, 0.5999], ["Al", 0.4936, 0.6217, 0.595], ["Al", 0.4701, 0.0636, 0.8021], ["Mg", 0.0675, 0.5816, 0.6997], ["O", 0.5261, 0.6615, 0.6481], ["Mg", 0.6955, 0.4333, 0.9053], ["Mg", 0.5471, 0.9652, 0.5491], ["O", 0.7241, 0.0204, 0.7379], ["O", 0.6096, 0.1212, 0.8114], ["O", 0.9212, 0.3327, 0.6348], ["O", 0.8395, 0.5495, 0.6726], ["Al", 0.3023, 0.081, 0.8764], ["O", 0.8232, 0.5713, 0.5865], ["Al", 0.1877, 0.2532, 0.7479], ["O", 0.2086, 0.4114, 0.8026], ["O", 0.735, 0.8541, 0.6666], ["O", 0.8345, 0.2659, 0.7416], ["Mg", 0.0932, 0.1436, 0.9213]]}, "definitions": "The barrier for holes is the channel's valence edge less the insulator's, and that for electrons is the insulator's conduction edge less the channel's. By our own rule, the glass's valence edge passes over one filled level for every 20 anions, which in oxides usually puts it 0.2 to 0.7 eV under the highest, and with nitrogen can put it further. Its conduction edge passes over up to as many empty levels that are spread over fewer than ten atoms.", "run_times": ["r²SCAN and HSE06 on the channel's crystal in our DFT code (8 atoms): 44 s on 16 vCPUs (Intel Xeon).", "melt, quench and vibrations of the glass with PET-MAD, 6 runs (126 atoms): 1,269 to 2,663 s each on 4 vCPUs (AMD EPYC, Intel Xeon).", "r²SCAN relaxation of the glass in our DFT code, 6 runs (126 atoms): 90 to 244 s each on 16 vCPUs (AMD EPYC, Intel Xeon).", "levels of the glass in our DFT code, once with HSE06 and twice with dielectric-dependent PBE0, 6 runs (126 atoms): 185 to 324 s each on 16 vCPUs (AMD EPYC).", "melt and quench of the insulator on the channel with PET-MAD, 10 runs (257 atoms): 629 to 1,171 s each on 16 vCPUs (AMD EPYC, Intel Xeon).", "r²SCAN relaxation of the stack in our DFT code, 10 runs (257 atoms): 228 to 508 s each on 16 vCPUs (AMD EPYC, Intel Xeon)."]}